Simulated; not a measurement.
{"step": "Rh(CH2CHCH2)(CO)2* + O* → Rh(CH2CHCH)(CO)2* + OH*", "face": "Rh(100)", "about": "Part of a network of reactions for the thermal atomic layer deposition of Rh on itself. The slab was cut from the crystal at rev-vdW-DF2's lattice (a = 3.811 Å), and is 7.6 Å thick, with its lowest 60% of atoms held. In rev-vdW-DF2 its surface energy is 14% above that of the lowest face that was tried, (111). In rev-vdW-DF2's tests of this slab with Cl, CO and an adatom, a finer k-mesh than the energies' moved an energy of adsorption by up to 0.01 eV (0.6%), a wider cell (where the site was the same) by 0.007 eV (0.4%), and more held layers by 0.02 eV (1.1%), where the percentages are of those energies' mean size.", "method": "Plane-wave PAW DFT in our DFT code. rev-vdW-DF2 made the structures and vibrations, from starts that learned potentials proposed, and r²SCAN+rVV10, optB88-vdW and RPBE are single points on those structures. optB88-vdW is close kin to rev-vdW-DF2, so their agreement shows little, and RPBE has no dispersion, so it binds large fragments too weakly. A star marks what is adsorbed. Each fragment is alone in its cell on a clean face, where a film that grows is crowded and rough. Energies are electronic, with no zero-point energy unless they say so. The slab is Rh80, with its lowest 48 atoms held, in a cell of 1.16 nm² by 25 Å, with a dipole correction. Its k-mesh is 2×2 shifted for structures and 3×3 for energies, which are extrapolated from a Gaussian smearing of 0.2 eV. Each energy had a search for lower electronic states. rev-vdW-DF2's also tested for a magnet, and the other methods have spin only where it found one. Wavenumbers are with the slab held still, so by the reduced mass the stretch of a bond to one of its atoms is too low, by up to about half where that atom is much the lighter. Reactants and products are each at their lowest found, and apart, from runs that aren't among those timed here. For a metal complex that any cycle doses, a whole silane, H2, O2, O3 and N2O, that is only among the forms in which it lands from the gas. Atoms count as bonded within 1.22 times the sum of their covalent radii plus 0.1 Å, and hollows of different stacking aren't told apart.", "search": "The learned potential PET-MAD began 18 scans and 40 guesses with the bonds half made, and refined the lowest, which it also tried at 24 other places. Another learned potential climbed from 32 copies of the lowest tops. DFT tried 4 of the lowest paths, and a lower one may exist. Moves between sites and conformers are taken to be faster than the step. One calculator jumped between all these structures, which is the likely cause of any warning on its trajectory's energy.", "known_errors": ["Against 15 barriers of small molecules on Ru, Rh, Ir and NiAl, derived from measurements (three are those of functionals that match molecular beams, one of them RPBE), the mean absolute error was 0.41 eV (46% of the mean size) in rev-vdW-DF2, 0.50 (55%) in r²SCAN+rVV10, 0.35 (39%) in optB88-vdW and 0.16 (18%) in RPBE. On average rev-vdW-DF2 put the 7 from the gas 0.56 eV (77%) too low, the 5 splittings on the surface 0.29 eV (31%) too low and the 3 recombinations 0.28 eV (22%) too high. In rev-vdW-DF2, 29 differences between them of over 0.2 eV (0.87 on average) were 58% off, and 86% had the right sign. So rev-vdW-DF2 missed our pass mark (0.2 eV and 25%, with differences under 50% off and 85% right in sign). RPBE met it. Trends between faces are barely tested. No measured case had a halogen, a precursor or a large ligand, or was on Mo or a silicide.", "In all 26 whole reactions that were checked against tabulated enthalpies (of metal halides, carbonyls and RuO₄), all four methods put the way from the gaseous precursor to the film too far uphill, by a mean 1.6 to 1.9 eV a molecule (47% to 57% of the mean size). Their spread doesn't show this error, and how it's shared among the steps is unknown.", "A random 162 steps were searched again on PET-MAD alone, about three times as hard and from another seed. In rev-vdW-DF2 its top was over 0.1 eV lower (about 14% of a typical barrier) in 24, and that much higher in 11. Only 10 of the lower ones were converged saddles that lead to the products, and those were at most 0.5 eV lower.", "As a test of the program alone, VASP made r²SCAN+rVV10 single points on the same structures for 1099 steps of smaller fragments without spin. Its barriers differed from our DFT code's by a mean 0.004 eV (0.6% of their mean size), and by at most 0.03."], "outcome": "The top is a saddle that was converged on DFT's forces, with a negative curvature along its mode. DFT relaxations from its two sides gave the structures before and after it. Those could stop at 0.05 eV/Å, so either may be a shelf and no true minimum.", "top_above_the_reactants_eV": {"rev-vdW-DF2": 0.84, "r²SCAN+rVV10": 0.93, "optB88-vdW": 0.9, "RPBE": 0.88, "range": "0.09 eV, 10% of their mean size (0.09 eV without RPBE)"}, "reaction_energy_eV": {"rev-vdW-DF2": -0.26, "r²SCAN+rVV10": -0.23, "optB88-vdW": -0.3, "RPBE": -0.3, "range": "0.07 eV, 26% of their mean size (0.07 eV without RPBE)", "signs": "agree"}, "rates": {"about": "By transition-state theory, at kT/h over the highest in free energy of the top and the two sides, with no tunnelling, diffusion or count of equivalent paths. Where two fragments meet, a constant is per site, and is to be multiplied by both coverages. The adsorbate's atoms vibrate harmonically on a rigid slab, with imaginary modes and those under 50 cm⁻¹ raised to that, which understates the entropy of what is loosely bound.", "°C": [200, 300, 400], "forward": {"rev-vdW-DF2_zero_point_change_to_the_top_eV": -0.15, "rev-vdW-DF2_prefactor_over_the_top_at_300_°C_per_s": "2.1e+12", "log10_rate_constant_per_s": {"rev-vdW-DF2": [4.9, 6.3, 7.2], "r²SCAN+rVV10": [4.0, 5.5, 6.5], "optB88-vdW": [4.3, 5.8, 6.8], "RPBE": [4.5, 5.9, 6.8], "range": [0.9, 0.8, 0.7], "range_without_RPBE": [0.9, 0.8, 0.7]}}, "backward": {"rev-vdW-DF2_zero_point_change_to_the_top_eV": -0.16, "rev-vdW-DF2_prefactor_over_the_top_at_300_°C_per_s": "1.3e+12", "log10_rate_constant_per_s": {"rev-vdW-DF2": [2.1, 3.8, 5.1], "r²SCAN+rVV10": [1.4, 3.3, 4.6], "optB88-vdW": [1.0, 3.0, 4.4], "RPBE": [1.1, 3.1, 4.4], "range": [1.1, 0.8, 0.7], "range_without_RPBE": [1.1, 0.8, 0.7]}}}, "in_rev-vdW-DF2": {"apart": {"Rh(CH2CHCH2)(CO)2*": "Rh to 4 Rh; C to 2 Rh (×2); H to 1 Rh; C to 1 Rh", "O*": "O to 4 Rh", "Rh(CH2CHCH)(CO)2*": "Rh to 4 Rh; C to 1 Rh (×5)", "OH*": "O to 2 Rh"}, "along_the_path": {"before": {"eV_against_the_top_on_the_structures_mesh": -0.89, "parting_C7–H9_Å": 1.1, "forming_H9–O14_Å": 2.89, "bonded": "Rh to 4 Rh; C to 2 Rh (×2); H to 1 Rh; C to 1 Rh; O to 4 Rh"}, "top": {"eV_against_the_top_on_the_structures_mesh": 0.0, "parting_C7–H9_Å": 1.38, "forming_H9–O14_Å": 1.2, "bonded": "Rh to 4 Rh; C to 2 Rh (×2); H to 1 Rh; C to 1 Rh; O to 2 Rh"}, "after": {"eV_against_the_top_on_the_structures_mesh": -0.86, "parting_C7–H9_Å": 4.17, "forming_H9–O14_Å": 0.98, "bonded": "Rh to 4 Rh; C to 2 Rh (×2); C to 1 Rh; O to 2 Rh"}}, "at_the_top": {"bonds_to_the_slab_Å": {"Rh1–Rh(s)": [2.58, 2.65, 2.73, 2.75], "C7–Rh(s)": [2.05, 2.24], "H8–Rh(s)": [1.84], "C10–Rh(s)": [2.06, 2.1], "C12–Rh(s)": [1.99], "O14–Rh(s)": [1.98, 2.0]}, "own_bonds_Å": {"Rh1–C2": 2.12, "Rh1–C5": 2.2, "C2–C5": 1.42, "C5–C7": 1.46, "C7–H8": 1.18, "C7–H9": 1.38, "Rh1–C10": 2.08, "C10–O11": 1.2, "Rh1–C12": 2.04, "C12–O13": 1.18, "H9–O14": 1.2}, "bader_charge_e": -1.11, "bader_charges_e": {"Rh1": 0.31, "C2": -0.1, "C5": -0.07, "C7": -0.36, "C10": 0.67, "O11": -1.07, "C12": 0.82, "O13": -1.09, "O14": -0.83}, "work_function_eV": {"clean": 5.37, "with_it": 5.23}, "d_band_centre_of_the_bonded_atoms_when_clean_eV": -1.69, "largest_move_of_a_slab_atom_Å": 0.17, "wavenumbers_cm-1": "1341i 50 86 107 113 142 150 173 185 198 210 286 336 349 357 361 374 389 404 414 415 428 500 520 656 728 851 919 949 1047 1142 1172 1234 1291 1358 1438 1647 1807 2145 3017 3023 3106", "structure_Å": "Rh1 0.00 0.00 1.90; C2 -0.75 -1.27 3.43; H3 -0.39 -0.91 4.40; H4 -0.53 -2.31 3.20; C5 -1.88 -0.64 2.84; H6 -2.36 0.21 3.34; C7 -2.59 -1.30 1.75; H8 -3.75 -1.13 1.89; H9 -2.59 -2.69 1.78; C10 -0.03 2.05 1.59; O11 0.03 2.84 2.50; C12 1.80 -0.95 2.05; O13 2.57 -1.16 2.92; O14 -2.68 -3.84 1.49; Rh(s) 1.48 -1.28 0.12; Rh(s) 1.38 1.54 0.12; Rh(s) -1.38 -1.22 0.09; Rh(s) -1.34 1.57 0.09; Rh(s) -4.08 -1.15 0.08; Rh(s) -4.07 -3.94 0.08; Rh(s) -1.27 -3.93 0.07"}}, "run_times": ["a search for a fragment's poses with the learned potential PET-MAD (93 atoms): 1,747 s on 16 vCPUs (AMD EPYC).", "a search for a step's saddles with the learned potential PET-MAD (94 atoms): 2,559 s on 16 vCPUs (Intel Xeon).", "rev-vdW-DF2 search for a saddle and its ends in our DFT code, with the learned potential PET-MAD choosing the steps, 2 runs (94 atoms): 2,367 to 6,379 s each on 16 vCPUs (AMD EPYC, Intel Xeon).", "rev-vdW-DF2 relaxation of a slab in our DFT code (80 atoms): 67 s on 16 vCPUs (Intel Xeon).", "rev-vdW-DF2 single point on a slab in our DFT code, with a search for lower electronic states, 3 runs (80 to 94 atoms): 36 to 568 s each on 16 vCPUs (AMD EPYC, Intel Xeon).", "r²SCAN+rVV10 single point on a slab in our DFT code, with a search for lower electronic states, 2 runs (80 to 94 atoms): 157 to 275 s each on 16 vCPUs (AMD EPYC).", "optB88-vdW single point on a slab in our DFT code, with a search for lower electronic states, 2 runs (80 to 94 atoms): 73 to 129 s each on 16 vCPUs (AMD EPYC, Intel Xeon).", "RPBE single point on a slab in our DFT code, with a search for lower electronic states, 2 runs (80 to 94 atoms): 44 to 153 s each on 16 vCPUs (Intel Xeon).", "searches for saddles and their ends with a learned potential, and not DFT (94 atoms): 20 s on one shared H100.", "rev-vdW-DF2 force constants of an adsorbate by finite differences in our DFT code, 3 runs (94 atoms): 533 to 1,215 s each on 16 vCPUs (AMD EPYC, Intel Xeon)."]}